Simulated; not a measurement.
{"formula": "NaSr4B3N6", "space_group": "Im-3m", "property": "phonon spectrum", "method": {"name": "harmonic phonons by finite displacements in r²SCAN", "program": "The DFT code for the forces and phonopy 4.13 for the interpolation, with our own scripts for the force constants and sums", "known_error": "In our tests of r²SCAN on insulators without moments, the highest optical frequency at Γ, without any longitudinal shift, was typically 1.3% from the measured one (91 crystals) and the entropy at 298 K 1.2% (62), with nine in ten within about 6 and 4%, but one soft polar mode was 30% too low."}, "notes": ["The force constants are from frozen waves at 3 distinct wavevectors, on a superlattice that is at least 13 Å across.", "The LO–TO splitting is from Born charges and ε∞ found by perturbation theory with r²SCAN.", "The optical frequencies at Γ are without the shift of the longitudinal modes.", "The sums over the modes are given whether or not the crystal survives to each temperature, and leave out anharmonicity and thermal expansion.", "An instability between the calculated wavevectors could be missed, as could a weak one to a uniform strain.", "The Debye temperature is that of a Debye spectrum with the same mean frequency, and can lie far from the usual one, which rests on the sound waves.", "The dispersion's lines are in the reciprocal axes of the conventional cell, and run from Γ up to the wave that doubles the primitive cell. A point with * is interpolated, which is least sure for the lowest branches, and can make a real mode imaginary. At ζ = 0 the longitudinal modes have their shift for that direction.", "The remaining notes are on the crystal's structure and ground state.", "The gap in r²SCAN is typically 20 to 30% too narrow, by our tests."], "structure": {"cell": {"a": 7.536}, "sites": [["Na", "2a", 0, 0, 0], ["Sr", "8c", 0.25, 0.25, 0.25], ["B", "6b", 0, 0.5, 0.5], ["N", "12e", 0.3222, 0, 0]], "relaxed_in": "r²SCAN", "starting_structure": "a measured one from the Crystallography Open Database"}, "values": {"has_imaginary_modes": false, "highest_frequency_cm-1": 1766, "optical_frequencies_at_gamma_cm-1": [79, 79, 97, 138, 138, 138, 139, 139, 139, 187, 187, 187, 220, 220, 220, 225, 225, 225, 240, 240, 240, 278, 278, 278, 329, 329, 329, 602, 602, 602, 609, 609, 609, 1065, 1065, 1074, 1714, 1714, 1714], "highest_longitudinal_frequency_at_gamma_cm-1": 1746, "frequencies_at_zone_boundary_cm-1": {"H": [44, 44, 44, 97, 97, 97, 143, 143, 143, 188, 188, 188, 189, 189, 189, 189, 189, 206, 232, 232, 232, 243, 243, 243, 273, 273, 273, 312, 312, 312, 602, 602, 602, 613, 613, 613, 1066, 1066, 1072, 1737, 1737, 1737], "N": [69, 70, 104, 108, 109, 115, 119, 122, 128, 148, 150, 154, 189, 196, 209, 215, 216, 219, 229, 230, 231, 234, 243, 266, 267, 274, 290, 306, 316, 357, 602, 605, 606, 610, 610, 611, 1067, 1068, 1069, 1709, 1725, 1753]}, "dispersion_cm-1": {"(ζ, 0, 0)": {"ζ = 0": [0, 0, 0, 79, 79, 97, 138, 138, 138, 139, 139, 139, 187, 187, 220, 220, 220, 224, 225, 225, 225, 240, 240, 268, 278, 278, 329, 329, 329, 360, 602, 602, 609, 609, 609, 609, 1065, 1065, 1074, 1714, 1714, 1746], "ζ = 1/2*": [51, 51, 75, 94, 112, 112, 119, 134, 141, 141, 163, 164, 189, 189, 196, 208, 208, 227, 227, 228, 238, 246, 246, 255, 277, 277, 286, 321, 321, 333, 602, 602, 606, 611, 611, 611, 1065, 1070, 1071, 1725, 1725, 1739], "ζ = 1": [44, 44, 44, 97, 97, 97, 143, 143, 143, 188, 188, 188, 189, 189, 189, 189, 189, 206, 232, 232, 232, 243, 243, 243, 273, 273, 273, 312, 312, 312, 602, 602, 602, 613, 613, 613, 1066, 1066, 1072, 1737, 1737, 1737]}, "(ζ, ζ, 0)": {"ζ = 0": [0, 0, 0, 79, 79, 97, 138, 138, 138, 139, 139, 139, 187, 187, 220, 220, 220, 224, 225, 225, 225, 240, 240, 268, 278, 278, 329, 329, 329, 360, 602, 602, 609, 609, 609, 609, 1065, 1065, 1074, 1714, 1714, 1746], "ζ = 1/4*": [42, 59, 81, 87, 91, 105, 130, 131, 133, 143, 144, 146, 189, 195, 204, 212, 218, 225, 227, 227, 231, 243, 243, 268, 269, 277, 310, 318, 323, 357, 602, 603, 608, 609, 609, 610, 1066, 1066, 1071, 1712, 1719, 1749], "ζ = 1/2": [69, 70, 104, 108, 109, 115, 119, 122, 128, 148, 150, 154, 189, 196, 209, 215, 216, 219, 229, 230, 231, 234, 243, 266, 267, 274, 290, 306, 316, 357, 602, 605, 606, 610, 610, 611, 1067, 1068, 1069, 1709, 1725, 1753]}, "(ζ, ζ, ζ)": {"ζ = 0": [0, 0, 0, 79, 79, 97, 138, 138, 138, 139, 139, 139, 187, 187, 220, 220, 220, 224, 225, 225, 225, 240, 240, 268, 278, 278, 329, 329, 329, 360, 602, 602, 609, 609, 609, 609, 1065, 1065, 1074, 1714, 1714, 1746], "ζ = 1/2*": [103, 103, 103, 111, 111, 111, 114, 114, 133, 133, 133, 142, 210, 210, 210, 216, 216, 225, 225, 225, 234, 234, 234, 252, 252, 252, 307, 335, 335, 335, 605, 605, 605, 610, 610, 610, 1067, 1067, 1067, 1710, 1710, 1766], "ζ = 1": [44, 44, 44, 97, 97, 97, 143, 143, 143, 188, 188, 188, 189, 189, 189, 189, 189, 206, 232, 232, 232, 243, 243, 243, 273, 273, 273, 312, 312, 312, 602, 602, 602, 613, 613, 613, 1066, 1066, 1072, 1737, 1737, 1737]}}, "density_of_states": {"bin_width_cm-1": 100, "percent_of_modes": [9, 24, 30, 8, 0, 0, 14, 0, 0, 0, 7, 0, 0, 0, 0, 0, 0, 7]}, "mean_frequency_cm-1": 426, "mean_frequency_by_element_cm-1": {"Na": 240, "Sr": 125, "B": 770, "N": 485}, "debye_temperature_of_the_mean_frequency_K": 817, "widest_gap_cm-1": 635, "branch_groups": [{"branches": 30, "range_cm-1": [0, 360], "kinetic_energy_percent": {"N": 41, "Sr": 40}}, {"branches": 6, "range_cm-1": [602, 613], "kinetic_energy_percent": {"B": 71, "N": 29}}, {"branches": 3, "range_cm-1": [1065, 1074], "kinetic_energy_percent": {"N": 100}}, {"branches": 3, "range_cm-1": [1709, 1766], "kinetic_energy_percent": {"B": 71, "N": 29}}], "zero_point_energy_meV_per_atom": 79.2, "vibrational_free_energy_meV_per_atom": {"50 K": 79, "100 K": 77, "200 K": 66, "298 K": 46, "600 K": -47, "1000 K": -225}, "vibrational_entropy_J_per_K_mol_atoms": {"50 K": 1.7, "100 K": 6.3, "200 K": 15.3, "298 K": 22.2, "600 K": 36.5, "1000 K": 48.1}, "isochoric_heat_capacity_J_per_K_mol_atoms": {"50 K": 3.8, "100 K": 9.9, "200 K": 15.9, "298 K": 18.5, "600 K": 22.0, "1000 K": 23.6}, "isochoric_specific_heat_at_298_K_J_per_g_K": 0.53, "mean_on_site_force_constant_N_per_m": {"Na": 82, "Sr": 93, "B": 577, "N": 339}, "rms_displacement_along_one_axis_at_298_K_Å": {"Na": 0.091, "Sr": 0.093, "B": 0.085, "N": 0.1}, "rms_displacement_along_one_axis_at_0_K_Å": {"Na": 0.058, "Sr": 0.042, "B": 0.059, "N": 0.065}}, "ground_state": {"method": "r²SCAN", "program": "dft", "energy_above_hull_meV_per_atom": 0, "magnetic_order": "none"}, "notes_on_the_results": {"notes": ["The zone's boundary is listed only where a wave doubles the cell. The softest mode there has 84% of its kinetic energy on Sr and 16% on N. Sr moves furthest."]}, "run_times": {"this_property": ["r²SCAN single point (14 atoms, 128 k-points): 10 s on 4 vCPUs (AMD EPYC).", "r²SCAN single point, 15 runs: from 9 s (14 atoms, 128 k-points) to 22 s (28 atoms, 64 k-points) on 16 vCPUs (AMD EPYC), summing to 3.8 min.", "r²SCAN DFPT permittivity and Born charges with their ground state (14 atoms, 4×4×4 k-mesh, further k-points of its own for the field's response): 19 s on 4 vCPUs (Intel Xeon 6975P-C).", "phonopy, phonon spectrum and thermal properties from given force constants (14 atoms): 3 s on 4 vCPUs (AMD EPYC).", "phonopy, phonon density of states from given force constants (14 atoms): 2 s on 4 vCPUs (AMD EPYC).", "phonopy, phonon dispersion from given force constants (14 atoms): 2 s on 4 vCPUs (AMD EPYC).", "Together these used 63 vCPU-minutes."]}}